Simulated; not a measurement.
{"material": "amorphous Sb₂₅Te₆₆Se₉", "family": "chalcogenide glasses", "design": {"Ge": 0, "As": 0, "Sb": 25, "Si": 0, "Ga": 0, "chalcogens": {"Te": 88, "Se": 12}}, "nominal_atomic_percent": {"Sb": 25, "Te": 66.0, "Se": 9.0}, "method": "One small cell of this glass, which a learned potential quenched from the melt. r²SCAN-D3 in the DFT code relaxed the atoms without spin, in a cell whose volume the potential had set, and HSE06 was run on the result. A gap lies between a cell's highest filled and lowest empty levels at Γ. The gap without tail states leaves about four orbitals per hundred atoms out of each band. The formation energy is from the elements' crystals, with no correction. The quench is many orders of magnitude faster than any real melt's, and the glass has no hydrogen or pores, so a deposited film may be denser or lighter. This composition may crystallise or unmix when it is really melted. In tests r²SCAN-D3 lowered the potential's resting cells by 20 to 75 meV/atom, so the potential's structures are approximate. No glass with Sb and without Ge was compared with measurements. In such selenides this potential has given Sb four Se at 2.72 Å, where measured Ge–Ga–Sb–Se glasses have three at 2.58 Å, so this network may be its artefact.", "check_against_measurements": "None of these values has been checked against measurements.", "atoms_in_the_cell": {"Sb": 20, "Se": 7, "Te": 52}, "shows_crystalline_order": false, "formation_energy_ev_per_atom": 0.006, "r2scan_gap_ev": 0.256, "r2scan_gap_without_tail_states_ev": 0.799, "hse06_gap_ev": 0.341, "hse06_gap_without_tail_states_ev": 1.022, "relaxation": {"converged": true, "steps": 20, "energy_change_ev": -2.35, "largest_force_left_ev_per_angstrom": 0.062}, "structure_from_the_learned_potential": {"cubic_cell_side_angstrom": 13.902, "positions_angstrom": {"Sb": [[2.277, 12.939, 11.484], [11.454, 2.799, 7.459], [4.358, 3.498, 8.615], [12.539, 10.429, 8.201], [13.564, 13.231, 3.945], [13.136, 0.326, 13.85], [11.353, 7.404, 12.646], [9.098, 1.436, 10.633], [4.058, 2.207, 2.407], [13.135, 0.853, 9.829], [0.568, 4.3, 2.328], [10.526, 1.872, 2.582], [6.868, 13.836, 3.703], [7.986, 9.183, 10.667], [2.258, 12.001, 1.32], [0.035, 7.04, 9.33], [7.883, 4.949, 11.836], [6.077, 11.759, 12.658], [7.659, 2.531, 6.664], [7.65, 7.771, 0.808]], "Se": [[9.114, 0.853, 4.69], [2.776, 3.972, 0.982], [0.396, 11.755, 13.176], [0.606, 12.565, 9.328], [9.393, 0.926, 8.069], [6.946, 3.768, 8.942], [1.175, 0.538, 1.915]], "Te": [[0.374, 10.567, 3.012], [6.763, 8.176, 8.237], [8.114, 1.553, 0.593], [5.843, 10.295, 1.556], [5.604, 7.62, 4.076], [9.703, 11.297, 9.35], [11.282, 7.938, 7.286], [9.798, 7.009, 10.264], [2.832, 7.044, 10.04], [3.131, 10.693, 8.223], [11.398, 9.209, 3.348], [12.845, 7.482, 4.993], [6.588, 13.117, 10.051], [9.404, 5.397, 0.357], [11.275, 13.001, 2.056], [12.118, 3.089, 0.296], [5.892, 0.238, 6.351], [3.915, 11.954, 3.894], [8.894, 11.148, 6.534], [5.862, 2.927, 12.671], [6.131, 7.162, 12.256], [13.207, 9.248, 11.04], [13.866, 4.627, 7.144], [9.692, 4.927, 6.603], [3.734, 4.188, 11.29], [6.512, 3.699, 2.762], [5.779, 4.998, 5.137], [13.551, 5.18, 11.566], [3.701, 10.165, 11.395], [9.586, 9.555, 13.594], [3.882, 6.21, 7.562], [13.778, 6.956, 1.454], [1.107, 9.28, 6.903], [11.587, 12.199, 6.099], [8.908, 7.873, 3.871], [1.496, 6.942, 13.083], [1.297, 2.401, 8.059], [3.427, 9.125, 0.25], [12.651, 2.237, 4.553], [7.888, 11.167, 3.707], [11.177, 3.484, 10.346], [4.155, 0.328, 9.392], [2.12, 5.415, 4.572], [2.818, 2.393, 5.002], [9.967, 5.13, 3.807], [4.356, 13.771, 13.665], [2.324, 13.404, 5.625], [11.117, 13.436, 11.585], [2.985, 7.732, 3.115], [5.815, 10.478, 7.107], [1.037, 1.7, 11.911], [8.569, 12.785, 0.036]]}}, "structure_relaxed_by_dft": {"cubic_cell_side_angstrom": 13.902, "positions_angstrom": {"Sb": [[2.057, 12.69, 11.455], [11.573, 2.619, 7.525], [4.33, 3.324, 8.44], [12.588, 10.459, 8.338], [13.616, 13.252, 3.863], [13.089, 0.347, 13.839], [11.466, 7.443, 12.579], [8.861, 1.527, 10.51], [4.138, 2.436, 2.131], [12.812, 0.693, 9.806], [0.545, 4.191, 2.242], [10.508, 1.783, 2.639], [6.625, 13.793, 3.723], [7.969, 9.293, 10.728], [2.14, 11.797, 1.253], [0.409, 7.129, 9.274], [7.822, 5.089, 11.728], [5.889, 11.958, 12.791], [7.677, 2.367, 6.666], [7.801, 7.739, 0.801]], "Se": [[8.996, 0.758, 4.623], [2.766, 4.24, 0.862], [0.214, 11.669, 13.16], [0.282, 12.595, 8.886], [9.264, 0.741, 8.016], [6.966, 3.548, 9.033], [1.113, 0.522, 1.891]], "Te": [[0.339, 10.555, 3.122], [6.909, 8.174, 8.203], [8.363, 2.041, 13.872], [6.068, 10.14, 2.036], [5.905, 7.734, 4.13], [9.711, 11.318, 9.35], [11.41, 7.743, 7.416], [9.779, 7.194, 10.235], [3.347, 7.102, 10.06], [3.138, 10.233, 8.727], [11.056, 9.097, 3.052], [12.857, 8.093, 5.111], [6.378, 12.998, 10.149], [9.608, 5.492, 0.106], [11.27, 12.951, 2.055], [12.419, 3.204, 0.367], [5.841, 0.103, 6.443], [3.938, 11.908, 3.786], [9.151, 10.639, 6.643], [5.862, 3.145, 12.774], [6.116, 7.276, 12.354], [13.499, 9.322, 10.888], [0.03, 4.325, 7.386], [9.958, 4.773, 6.581], [3.572, 4.301, 11.004], [6.582, 3.767, 2.824], [6.055, 5.126, 5.168], [13.568, 5.38, 11.481], [3.804, 9.993, 12.038], [9.553, 9.694, 13.68], [3.478, 6.071, 7.355], [13.668, 6.857, 1.4], [1.086, 9.479, 6.835], [11.401, 12.187, 6.143], [9.084, 7.289, 3.785], [1.377, 7.067, 13.091], [1.356, 1.971, 7.868], [3.327, 9.034, 0.784], [12.54, 2.333, 4.511], [8.123, 11.359, 3.504], [10.815, 3.604, 10.225], [4.026, 0.406, 9.497], [2.196, 5.621, 4.599], [2.94, 2.587, 4.712], [10.691, 4.819, 3.885], [3.905, 13.844, 13.448], [2.481, 13.683, 5.369], [10.902, 13.493, 11.667], [3.105, 8.118, 3.897], [5.486, 10.318, 7.292], [0.954, 1.496, 11.683], [8.304, 13.228, 0.251]]}}, "run_times": ["a learned potential's quench at 0.5 K/ps in LAMMPS, 4 melts to a run, 4 runs (400 atoms): 3,754 to 7,328 s each on 4 vCPUs (AMD EPYC, Intel Xeon).", "a learned potential's quench of 6 small cells in LAMMPS (80 atoms): 258 s on 4 vCPUs (AMD EPYC).", "r²SCAN-D3 relaxation, 6 runs (79 to 82 atoms): 245 to 904 s each on 16 vCPUs (AMD EPYC, Intel Xeon).", "r²SCAN-D3 single point, 6 runs (79 to 82 atoms): 11 to 19 s each on 16 vCPUs (AMD EPYC, Intel Xeon).", "HSE06 single point, 6 runs (79 to 82 atoms): 32 to 77 s each on 16 vCPUs (AMD EPYC, Intel Xeon)."]}